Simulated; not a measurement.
{"fragment": "SiBr2CH3", "formula": "SiCH3Br2", "face": "hexagonal MoSi₂(10-11)", "about": "Part of a network of reactions for the thermal atomic layer deposition of MoSi2 on itself. The slab was cut from the crystal at rev-vdW-DF2's lattice (a = 4.612, c = 6.600 Å), and is 6.8 Å thick, with its lowest 45% of atoms held and Si outermost. In rev-vdW-DF2 it had the lowest surface energy, by only 0.7%, of 24 endings of 6 low-index faces that aren't polar, each in its smallest cell, at chemical potentials midway between those of the film's equilibria with its two neighbouring solids. In rev-vdW-DF2's tests of this slab with Cl, CO and an adatom, a finer k-mesh than the energies' moved an energy of adsorption by up to 0.02 eV (1.5%), a wider cell (where the site was the same) by 0.02 eV (1.3%), and more held layers by 0.03 eV (2.0%), where the percentages are of those energies' mean size. The solid MoSi2 of a cycle's reactions is the usual form, against which this one's static energy is +0.028 eV an atom in rev-vdW-DF2. The film is taken to be this form of the crystal, though it may grow in another, or be amorphous.", "method": "Plane-wave PAW DFT. rev-vdW-DF2 made the structures and vibrations, from starts that learned potentials proposed, and r²SCAN+rVV10, optB88-vdW and RPBE are single points on those structures. optB88-vdW is close kin to rev-vdW-DF2, so their agreement shows little, and RPBE has no dispersion, so it binds large fragments too weakly. A star marks what is adsorbed. Each fragment is alone in its cell on a clean face, where a film that grows is crowded and rough. Energies are electronic, with no zero-point energy unless they say so. The slab is Mo18Si42, with its lowest 27 atoms held, in a cell of 1.07 nm² by 25 Å, with a dipole correction. Its k-mesh is 2×2 shifted for structures and 3×3 for energies, which are extrapolated from a Gaussian smearing of 0.2 eV. Each energy had a search for lower electronic states. rev-vdW-DF2's also tested for a magnet, and the other methods have spin only where it found one. Free molecules and solids were relaxed in rev-vdW-DF2 too, in cells and meshes of their own, and each method has one cutoff for them and the slab. Atoms count as bonded within 1.22 times the sum of their covalent radii plus 0.1 Å, and hollows of different stacking aren't told apart. Wavenumbers are with the slab held still, so by the reduced mass the stretch of a bond to one of its atoms is too low, by up to about half where that atom is much the lighter.", "search": "The learned potential PET-MAD relaxed 112 starts, which were made by docking it at random sites. It then tried 64 changes to the lowest. Another learned potential relaxed 144 more starts. DFT relaxed 5 of the proposed structures.", "known_errors": ["Against 9 binding energies of H, O and small molecules on Ru, Rh and Ir, derived from measurements, the mean absolute error was 0.33 eV (29% of the mean size) in rev-vdW-DF2, 0.49 (43%) in r²SCAN+rVV10, 0.33 (29%) in optB88-vdW and 0.29 (25%) in RPBE. In rev-vdW-DF2, all of them were too strong. RPBE's error is mostly that of NH₃ and two alkanes, which it binds too weakly or not at all. In rev-vdW-DF2, 7 differences between them of over 0.2 eV (0.61 on average) were 25% off, and 100% had the right sign. So rev-vdW-DF2 missed our pass mark (0.2 eV and 25%, with differences under 50% off and 85% right in sign). Trends between faces are barely tested. No measured case had a halogen, a precursor or a large ligand, or was on Mo or a compound.", "A random 75 early fragments were searched again, about three times as hard and from another seed. In rev-vdW-DF2 that found a state over 0.1 eV lower (3% of a mean formation energy) in 6 of them, by at most 0.8 eV. The larger ones among them had had about 50 to 65 starts on PET-MAD, where later ones have 112."], "first_starts_that_became_something_else_on_PET-MAD": {"SiBrCH3* + Br*": 22, "SiCH3* + 2 Br*": 4}, "formation_energy_eV": {"reaction": "CH4(g) + SiH4(g) + 2 HBr(g) → SiBr2CH3* + 3.5 H2(g)", "rev-vdW-DF2": -2.23, "r²SCAN+rVV10": -2.35, "optB88-vdW": -2.32, "RPBE": -1.17, "range": "1.18 eV, 58% of their mean size (0.12 eV without RPBE)", "signs": "agree"}, "in_rev-vdW-DF2": {"bonded": "Si to 1 Si", "bonds_to_the_slab_Å": {"Si5–Si(s)": [2.37]}, "own_bonds_Å": {"C1–H2": 1.1, "C1–H3": 1.1, "C1–H4": 1.1, "C1–Si5": 1.86, "Si5–Br6": 2.26, "Si5–Br7": 2.25}, "bader_charge_e": -0.03, "bader_charges_e": {"C1": -0.74, "H2": 0.04, "H3": 0.03, "H4": 0.04, "Si5": 1.91, "Br6": -0.65, "Br7": -0.66}, "work_function_eV": {"clean": 5.07, "with_it": 4.99}, "largest_move_of_a_slab_atom_Å": 0.27, "wavenumbers_cm-1": "10 26 27 62 66 117 151 166 177 260 369 411 699 773 778 1231 1386 1388 2940 3024 3033", "poses_and_their_eV_above_it_on_the_structures_mesh": [["Si to 1 Si; Br to 1 Mo and 1 Si", -0.01], ["Si to 1 Si", 0.0]], "structure_Å": "C1 0.00 0.00 2.97; H2 -0.22 0.06 4.04; H3 1.00 -0.44 2.82; H4 -0.74 -0.65 2.48; Si5 -0.08 1.72 2.24; Br6 -2.08 2.60 2.83; Br7 1.54 2.98 3.14; Si(s) -0.05 2.20 -0.08"}, "doubts": ["Some of these results are doubtful; see the notes after them."], "notes_on_the_results": {"doubts": ["In DFT 2 of its 5 starts didn't stay whole, and the lowest of those became SiBrCH3* + Br*, so this minimum may be a high and short-lived one, whose energy is no guide to how strongly the face binds it."]}, "run_times": ["a search for a fragment's poses with the learned potential PET-MAD (67 atoms): 391 s on 16 vCPUs (AMD EPYC).", "relaxations with a learned potential, and not DFT (67 atoms): 9 s on one shared H100.", "rev-vdW-DF2 relaxation of a slab, 6 runs (60 to 67 atoms): 35 to 464 s each on 16 vCPUs (AMD EPYC, Intel Xeon).", "rev-vdW-DF2 single point on a slab, with a search for lower electronic states, 4 runs (60 to 67 atoms): 21 to 791 s each on 16 vCPUs (AMD EPYC, Intel Xeon).", "r²SCAN+rVV10 single point on a slab, with a search for lower electronic states, 2 runs (60 to 67 atoms): 94 to 275 s each on 16 vCPUs (Intel Xeon).", "optB88-vdW single point on a slab, with a search for lower electronic states, 2 runs (60 to 67 atoms): 34 to 38 s each on 16 vCPUs (AMD EPYC, Intel Xeon).", "RPBE single point on a slab, with a search for lower electronic states, 2 runs (60 to 67 atoms): 33 to 83 s each on 16 vCPUs (Intel Xeon).", "rev-vdW-DF2 force constants of an adsorbate by finite differences in the DFT code, 2 runs (67 atoms): 159 to 201 s each on 16 vCPUs (AMD EPYC)."]}